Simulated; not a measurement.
{"formula": "Y2BiOsO8", "space_group": "Cmmm", "property": "relaxed structure and formation energy", "method": {"name": "r²SCAN", "program": "dft", "known_error": "On oxides and halides in our tests, it missed measured formation enthalpies by 0.07 eV per atom and volumes by 1% on average. Its competing phases and elements may have used any of our builds. Put on one zero, their energies agreed within 0.13 meV per atom in nine of ten, but about one magnetic run in fifty ended in another state."}, "notes": ["A learned potential took the relaxation's first steps, and DFT finished it. No distortion of lower symmetry was looked for, except any that an order of spins or orbitals brings, so the crystal may be unstable against one.", "The values with spin–orbit coupling rest on a further run, with no atom moved and the spins started along c. All the others leave it out. In our tests on four compounds of Pb, formation energies lay 0.12 eV per atom below measured enthalpies on average without the coupling, and 0.03 below with it.", "The hull is built from a list of measured and predicted phases of these elements, in the same method. Most of those were relaxed by a learned potential and then loosely by DFT, which in a few left the potential's cell as it was.", "In our tests the cohesive energies of 22 transition metals missed by 0.4 eV per atom on average, and a compound carries its elements' errors in proportion.", "Without spin–orbit coupling, which lowers free atoms of Tl, Pb, Bi and Po, the cohesive energy is too high.", "The states at the Fermi level are averaged over about 0.1 eV.", "A label such as O1 counts that element's sites, in the structure's order.", "Our list of phases has no other structure of this formula, so none was compared.", "Without a U, r²SCAN can turn an insulating oxide or halide with moments into a metal.", "The magnetic orders were compared without spin–orbit coupling, which is strong on Os, and can change which is lowest.", "r²SCAN can give a metal moments that are too large, or that the real one lacks, and can choose the wrong order."], "structure": {"cell": {"a": 6.998, "b": 7.096, "c": 6.765}, "sites": [["Y", "4k", 0, 0, 0.2524], ["Bi", "2b", 0.5, 0, 0], ["Os", "2c", 0.5, 0, 0.5], ["O", "4g", 0.1907, 0, 0], ["O", "4h", 0.2319, 0, 0.5], ["O", "8n", 0, 0.3187, 0.2882]], "relaxed_in": "r²SCAN", "before_relaxation": {"source": "a calculated one from the Alexandria database", "space_group": "Cmmm", "cell": {"a": 7.112, "b": 7.173, "c": 6.857}, "sites": [["Y", "4k", 0, 0, 0.2504], ["Bi", "2b", 0.5, 0, 0], ["Os", "2c", 0.5, 0, 0.5], ["O", "4g", 0.188, 0, 0], ["O", "4h", 0.2332, 0, 0.5], ["O", "8n", 0, 0.3182, 0.2913]]}}, "values": {"formation_energy_eV_per_atom": -2.234, "energy_above_hull_meV_per_atom": 73, "cohesive_energy_eV_per_atom": 5.68, "band_gap_eV": 0.0, "states_at_fermi_level_per_eV_per_atom": 0.35, "unenhanced_sommerfeld_coefficient_mJ_per_K2_per_mol_of_atoms": 0.83, "density_g_per_cm3": 6.97, "volume_Å3_per_atom": 14.0, "magnetic_order": "ferromagnetic", "kind_of_order_is_decided_in_this_method": true, "net_moment_μB_per_formula_unit": 0.8, "formation_energy_with_spin_orbit_eV_per_atom": -2.198, "band_gap_with_spin_orbit_eV": 0.0, "states_at_fermi_level_with_spin_orbit_per_eV_per_atom": 0.31, "dimensions_of_bonding": 3, "is_polar": false, "nearest_neighbours_Å": {"Os–O": 1.88, "Bi–O": 2.16, "Y–O": 2.17}, "neighbours": {"Y": "6 O (2 at 2.17, 2 at 2.27 and 2 at 2.33 Å) [YO₆ octahedron, angles 76 to 98°]", "Bi": "6 O (2 at 2.16 and 4 at 2.34 Å) [BiO₆ octahedron, angles 67 to 113°]", "Os": "6 O (2 at 1.88 and 4 at 1.93 Å) [OsO₆ octahedron, angles 84 to 96°]", "O1": "1 Bi at 2.16 Å and 2 Y at 2.17 Å", "O2": "1 Os at 1.88 Å and 2 Y at 2.33 Å", "O3": "1 Os at 1.93 Å, 1 Y at 2.27 Å and 1 Bi at 2.34 Å"}, "shortest_distances_of_other_pairs_Å": {"Y–Y": 3.35, "Bi–Os": 3.38, "Y–Os": 3.88, "Y–Bi": 3.89}, "lowest_mixture_of_other_formulas": [{"formula": "Y6OsO12", "space_group": "R-3", "share_of_atoms": 0.44, "formation_energy_eV_per_atom": -3.332, "structure_is_from": "OQMD"}, {"formula": "OsO4", "space_group": "C2/c", "share_of_atoms": 0.208, "formation_energy_eV_per_atom": -1.023, "structure_is_from": "the Materials Project"}, {"formula": "Y3Bi5O12", "space_group": "I-43m", "share_of_atoms": 0.185, "formation_energy_eV_per_atom": -2.28, "structure_is_by_analogy": true}, {"formula": "Bi2OsO6", "space_group": "Pca2_1", "share_of_atoms": 0.167, "formation_energy_eV_per_atom": -1.238, "structure_is_by_analogy": true}], "energy_above_that_mixture_meV_per_atom": 73}, "notes_on_the_results": {"notes": ["Through its 6 O, Y shares edges with 2 Y, and corners with 4 Bi and 4 Os. Through its 6 O, Bi shares edges with 2 Os, and corners with 8 Y. Through its 6 O, Os shares edges with 2 Bi, and corners with 8 Y.", "The formation energy is relative to hcp Y (ferromagnetic in r²SCAN, unlike the real metal; the moments lower that metal by about 40 meV per Y atom), rhombohedral Bi, hcp Os and O₂ molecules."]}, "run_times": {"relaxation_and_ground_state": ["The learned potential PET-MAD, first guess at the structure, which DFT may not use (12 atoms): 13 s on 4 vCPUs (AMD EPYC).", "r²SCAN single point, 5 runs (12 atoms): from 9 s (108 k-points, light settings) to 20 s (128 k-points, spin-polarised, light settings) on 4 vCPUs (Intel Xeon), summing to 78 s.", "r²SCAN single point, 9 runs (spin-polarised): from 4 s (24 atoms, 54 k-points, light settings) to 65 s (48 atoms, 32 k-points, light settings) on 16 vCPUs, summing to 4.3 min.", "r²SCAN relaxation (12 atoms, 216 k-points, spin-polarised, 7 steps): 17 s on 16 vCPUs (Intel Xeon).", "r²SCAN single point with band energies (12 atoms, 512 k-points, bands at 214 k-points, spin-polarised): 30 s on 16 vCPUs (Intel Xeon).", "r²SCAN single point with density of states (12 atoms, 108 k-points, 864-point k-mesh for the density of states, spin-polarised): 15 s on 16 vCPUs (Intel Xeon).", "r²SCAN+SOC single point with density of states (12 atoms, 108 k-points, 864-point k-mesh for the density of states): 47 s on 16 vCPUs (Intel Xeon).", "Together these used 1.7 vCPU-hours."]}}